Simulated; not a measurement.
{"material": "amorphous As₃₁Ge₂₈Se₂₅Te₁₆", "family": "infrared chalcogenide glasses", "design": {"base": "Ge", "second": "Se", "second_percent": 25, "third": "As", "third_percent": 31, "fourth": "Te", "fourth_percent": 16}, "nominal_atomic_percent": {"As": 31.0, "Ge": 28.0, "Se": 25.0, "Te": 16.0}, "method": "A learned potential (a NEP) cooled 6 melts of about 100 atoms (starting temperature 1200 K) at 0.7 K/ps, under 0.3 GPa, and another, PET-MAD, annealed them. r²SCAN+rVV10 then relaxed each glass's atoms and volume at 0 K. The melts were cooled under a load, which was chosen to bring six trial glasses near their measured densities. So fast a quench leaves more disorder than a real glass has, and the composition may really crystallise or unmix. VASP then calculated the cells in r²SCAN+rVV10 at one k-point, without spin. A cell counts as relaxed if no force is over 0.15 eV/Å. A learned potential proposes how the ions follow a strain or a field, and directions in which it slides are pinned. That can leave one cell's modulus a fifth too high. The moduli are Voigt's averages, an upper bound. Neighbours are counted within 0.4 Å of the sum of their covalent radii but not across four-membered rings, and their means are over the atoms. The mean bond length averages each kind of bond's median. The formation energy is from the elements' crystals and molecules, whose runs had their own cutoff and k-meshes, with no correction. The electrons' responses are plain r²SCAN's. The spectrum is of independent electrons on a finer mesh, with the empty bands raised by HSE06's shift. Tauc's line is fitted where α is 100,000 to 400,000 per cm. The index is at 1550 nm, from that spectrum alone. The index leaves out the defects' absorption, below the Tauc gap or under 0.25 eV in r²SCAN. A nearly gapless cell's index can be a fifth from the others'.", "check_against_measurements": {"summary": "Against measurements on chalcogenide films and glasses, this method's mean error, and its root-mean-square error in a change, were: density 3% low and 4% (32 cases, and 1 with no value); Young's modulus 14% low and 20% (32 cases); index 7% high and 11% (18 cases); dielectric constant κ 4% high and 24% (8 cases, and 2 with no value); Tauc gap 22% low and 29% (27 cases). Over amorphous materials of all sorts, they were 1% high and 2% for 50 bond lengths, and 1% high and 13% for 53 coordination numbers. Between like materials the Tauc gap did no better than predicting no change. There were too few cases to judge dielectric constant κ. No formation energy or thermal conductivity was compared.", "properties": {"density": {"bar": "met", "least_change_taken_as_resolved": "10%"}, "Young's modulus": {"bar": "missed, with an error in a change of 20%, against a bar of 13% and 44% for predicting no change", "least_change_taken_as_resolved": "22%"}, "refractive index": {"bar": "missed, with an error in a change of 11%, against a bar of 3.5% and 22% for predicting no change", "least_change_taken_as_resolved": "13%"}, "mean bond length": {"bar": "missed, with an error in a change of 2.7% among films, against a bar of 2% and 22% for predicting no change", "least_change_taken_as_resolved": "4%"}, "mean coordination number": {"bar": "missed, with an error in a change of 13% (15% among films), against a bar of 10% and 69% for predicting no change", "least_change_taken_as_resolved": "17%"}}, "failed": {"Tauc gap, between like materials": "an error in a change of 29%, against a bar of 9% and 24% for predicting no change"}}, "remarks": ["Tauc's line is fitted to the cells' mean r²SCAN spectrum of independent electrons, raised by that much, where α is 100,000 to 400,000 cm⁻¹."], "caution": "Some of these results are doubtful; see the notes after them.", "density_g_per_cm3": {"mean": 4.83, "standard_error": 0.035, "cells": 6}, "youngs_modulus_gpa": {"mean": 24.937, "standard_error": 1.53, "cells": 6}, "refractive_index": {"mean": 3.686, "standard_error": 0.075, "cells": 4}, "static_dielectric_constant": {"mean": 16.028, "standard_error": 0.339, "cells": 4}, "tauc_gap_ev": {"mean": 0.809, "standard_error": 0.024, "cells": 4}, "mean_coordination": {"mean": 2.887, "standard_error": 0.014, "cells": 6}, "mean_bond_length_angstrom": {"mean": 2.496, "standard_error": 0.002, "cells": 6}, "formation_energy_ev_per_atom": {"mean": -0.014, "standard_error": 0.002, "cells": 6}, "reuss_lower_bound_on_youngs_modulus_gpa": 22.964, "neighbours": {"As": {"As": {"number": 1.462, "median_distance_angstrom": 2.491}, "Ge": {"number": 0.962, "median_distance_angstrom": 2.482}, "Se": {"number": 0.328, "median_distance_angstrom": 2.412}, "Te": {"number": 0.306, "median_distance_angstrom": 2.642}}, "Ge": {"As": {"number": 1.065, "median_distance_angstrom": 2.482}, "Ge": {"number": 0.44, "median_distance_angstrom": 2.532}, "Se": {"number": 1.446, "median_distance_angstrom": 2.403}, "Te": {"number": 0.887, "median_distance_angstrom": 2.63}}, "Se": {"As": {"number": 0.407, "median_distance_angstrom": 2.412}, "Ge": {"number": 1.62, "median_distance_angstrom": 2.403}}, "Te": {"As": {"number": 0.594, "median_distance_angstrom": 2.642}, "Ge": {"number": 1.552, "median_distance_angstrom": 2.63}, "Te": {"number": 0.062, "median_distance_angstrom": 2.789}}}, "spectrum": {"note": "Near and below the gap it includes the defect states that so fast a quench leaves.", "photon_energy_ev": [0.3, 0.8, 1.3, 1.8, 2.3, 2.8, 3.3, 3.8], "epsilon_2": [0.0, 0.708, 3.225, 6.389, 8.703, 10.012, 11.519, 12.142]}, "notes_on_the_results": {"remarks": ["Cell 1's response to a field is kept, but is doubtful. Its gap in r²SCAN is under 0.25 eV on the spectrum's finer mesh, and defect levels often inflate such a cell's ε∞, which here is 11.4.", "Where a cell's gap on that mesh is over 0.25 eV, ε∞ is 11.4, 12.0, 10.6.", "HSE06's highest filled and lowest empty levels at Γ, which may be a defect's, lie 0.62, 0.85, 0.78, 1.11 eV apart in the cells. It puts the six levels on each side of the gap 0.37 eV further apart, on average, than r²SCAN does.", "The cells' own indices are 3.707, 3.692, 3.852, 3.484, and those cells' mean density is 4.884 g/cm³."]}, "run_times": ["melt and quench on a learned NEP in LAMMPS, and an anneal on PET-MAD-S 1.6, 6 runs (97 to 103 atoms): 826 to 996 s each on 4 vCPUs (AMD EPYC, Intel Xeon).", "r²SCAN+rVV10 relaxation in VASP, 6 runs (97 to 103 atoms): 341 to 1,069 s each on 16 vCPUs (AMD EPYC, Intel Xeon).", "r²SCAN response to a field in VASP, 4 runs (97 to 103 atoms): 1,188 to 3,078 s each on 16 vCPUs (AMD EPYC, Intel Xeon).", "r²SCAN+rVV10 force constants in VASP, 4 runs (97 to 103 atoms): 431 to 628 s each on 16 vCPUs (AMD EPYC, Intel Xeon).", "r²SCAN+rVV10 elastic constants in VASP, 6 runs (97 to 103 atoms): 643 to 1,294 s each on 16 vCPUs (AMD EPYC, Intel Xeon).", "HSE06 levels in VASP, 4 runs (97 to 103 atoms): 194 to 292 s each on 16 vCPUs (AMD EPYC, Intel Xeon).", "r²SCAN optical spectrum in VASP, 4 runs (97 to 103 atoms): 393 to 753 s each on 16 vCPUs (AMD EPYC, Intel Xeon)."]}